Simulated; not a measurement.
{"formula": "Cs2ZrI4Cl2", "space_group": "C2/m", "property": "spin–orbit splittings at the band edges", "method": {"name": "r²SCAN with spin–orbit coupling", "program": "dft", "known_error": "In our tests on 11 semiconductors with no atom heavier than tellurium, r²SCAN's split-off energies were typically 5% under the measured ones (in Carrier and Wei, arXiv:cond-mat/0403409), while its gaps are usually too narrow, and its spin splittings have had only one test against measurement (Sakano et al., arXiv:1205.3005)."}, "notes": ["The bands, and so the gap, were made self-consistent with spin–orbit coupling, with no atom moved.", "The crystal has an inversion, which with time reversal keeps every level twofold, so no band's spins are split.", "Coordinates of k are in the reciprocal axes of the conventional cell.", "The remaining notes are on the crystal's structure and ground state.", "The gap of a halide in r²SCAN+rVV10 is typically 25 to 35% too narrow, by our tests.", "With spin–orbit coupling a gap in r²SCAN+rVV10 is usually too narrow, so it needn't be nearer the real one than the gap without."], "values": {"r²SCAN_gap_without_the_coupling_eV": 2.3, "r²SCAN_gap_with_the_coupling_eV": 2.16, "valence_top_at": "Γ", "conduction_bottom_at": "zone-boundary point k = (1, 0, −0.5)", "valence_spin_splitting_meV": 0, "valence_spin_splitting_coefficient_α_eV_Å": 0, "conduction_spin_splitting_meV": 0, "conduction_spin_splitting_coefficient_α_eV_Å": 0}, "structure": {"cell": {"a": 13.21, "b": 8.15, "c": 6.601, "beta": 97.91}, "sites": [["Cs", "4i", 0.3409, 0, 0.7011], ["Zr", "2a", 0, 0, 0], ["I", "8j", 0.1003, 0.25, 0.791], ["Cl", "4i", 0.1442, 0, 0.2749]], "relaxed_in": "r²SCAN+rVV10", "starting_structure": "a calculated one from the Alexandria database"}, "ground_state": {"method": "r²SCAN+rVV10", "program": "dft", "energy_above_hull_meV_per_atom": 27, "magnetic_order": "none"}, "notes_on_the_results": {"notes": ["Without the coupling, neither edge is a threefold level that lies clear of the other bands, so no split-off energy is given."]}, "run_times": {"this_property": ["r²SCAN single point, 2 runs (9 atoms): 12 s (30 k-points) and 32 s (135 k-points) on 4 vCPUs (Intel Xeon).", "r²SCAN single point with band energies (9 atoms, 30 k-points, bands at 76 k-points): 12 s on 16 vCPUs (Intel Xeon).", "r²SCAN single point with band energies, 2 runs (9 atoms, 30 k-points): 16 s (bands at 15 k-points) and 31 s (bands at 45 k-points) on 4 vCPUs (Intel Xeon).", "r²SCAN+SOC single point with band energies (9 atoms, 30 k-points, with a search for the band edges over many further k-points): 23 s on 16 vCPUs (Intel Xeon).", "Together these used 15 vCPU-minutes."]}}